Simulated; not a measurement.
{"formula": "Ag2GeTeS2", "space_group": "Imm2", "property": "point defect", "of": {"defect": "F on S's site"}, "method": {"name": "r²SCAN+rVV10 supercell at one k-point, searched from several starting structures in PBEsol, corrected for its size, and set against HSE06's band edges", "program": "VASP 6.6.1, with our DFT code for the band edges and the permittivity, and pydefect 0.10.1 for the correction"}, "notes": ["F₂ is taken as no richer than at 1000 K and 1 bar, and all else is at 0 K.", "Only the nearest neighbours are listed, so longer bonds may be left out.", "The remaining notes are on the crystal's structure and ground state.", "r²SCAN+rVV10 puts Cu's and Ag's filled d levels too high, so such a compound's gap is typically 0.6 to 1.1 eV too narrow, and can close."], "caution": "Some of these results are doubtful; see the notes after them.", "values": {"host_band_gap_eV": 0.98, "stable_charges": [1, -1], "transition_levels": [{"charges": "+1/-1", "above_valence_band_eV": 0.81, "below_conduction_band_eV": 0.17}], "formation_energy_with_fermi_level_at_valence_band_top_eV": {"+1": 0.56, "-1": 2.18}, "formation_energy_with_fermi_level_in_mid_gap_eV": 1.05, "growth_for_these_energies": {"favours_the_defect": "most", "chemical_potentials_from_elements_at_0_K_eV": {"F": -3.33, "S": -0.6}, "in_equilibrium_with": ["the phases into which the crystal would decompose, in its place", "elemental Ge", "solid GeS₂ from the Materials Project", "solid Ge₃F₈ from the Materials Project"]}}, "structure": {"cell": {"a": 4.113, "b": 11.938, "c": 6.065}, "sites": [["Ag", "4d", 0, 0.3204, 0], ["Ge", "2a", 0, 0, 0.0779], ["Te", "2b", 0, 0.5, 0.3006], ["S", "4d", 0, 0.1577, 0.2643]], "relaxed_in": "r²SCAN+rVV10", "starting_structure": "a calculated one, made by putting other elements into a structure from the Materials Project or the Crystallography Open Database and relaxing it with the learned potential PET-OMat"}, "ground_state": {"method": "r²SCAN+rVV10", "program": "our DFT code", "energy_above_hull_meV_per_atom": 37, "magnetic_order": "none"}, "notes_on_the_results": {"notes": ["Charges from +1 to −1 were calculated, in a supercell of 48 atoms whose images lie 10.2 Å apart. There, at one mean-value k-point, away from Γ, VASP relaxed 13 defect structures with PBEsol, and then, with r²SCAN+rVV10, the best at each charge that the defect held. A relaxation stops, often at its first step in the second functional, once it is predicted to gain under 4 meV more in the first or 8 meV in the second, and that gain is counted. One that runs out of steps may have up to 50 meV left. The size correction (after Kumagai and Oba) uses a static permittivity of 9.9 to 12.3 by axis, from our DFT code's perturbation theory with r²SCAN. That functional gives this crystal a direct gap of only 0.42 eV, so the permittivity is a rough one, from a coarse k-mesh that avoids the points of high symmetry.", "Aligned by the mean electrostatic potential, HSE06's valence-band top lies 0.39 eV below r²SCAN+rVV10's, and its conduction-band bottom 0.20 eV above r²SCAN+rVV10's, whose gap is 0.40 eV with the supercell's settings. These values leave out spin–orbit coupling, which hardly changes the ground state's gap. Unless it is said below, a deep level stays put while those edges move, so its depth changes by that edge's shift.", "The level (+1/−1) takes more than one electron at once (negative U), and there the charge 0 lies 0.15 eV higher by a hydrogen-like estimate.", "At a charge of +1, it has 1 Ge at 1.77 Å, where S had 1 Ge at 2.20 Å and 3 Ag at 2.52 Å (of which 3 Ag are now 3.46 to 3.72 Å away), and lies 0.7 Å off the site, and 3 Ag atoms have moved 0.7 to 0.8 Å away from the defect's site. At a charge of −1, it has 1 Ge at 1.91 Å, where S had 1 Ge at 2.20 Å and 3 Ag at 2.52 Å (of which 3 Ag are now 2.86 to 4.65 Å away), and lies 1.7 Å off the site, and one Ge atom has moved 0.9 Å towards the defect's site.", "These energies put the crystal 37 meV per atom above its competing phases of other formulas, so it is taken as level with them, which narrows the chemical potentials' range or fixes them."], "on_the_method": {"known_error": "Twenty donors' levels were 0.15 eV from measured ones on average, but the seven deeper than 0.1 eV were 0.4 off and the worst 1.4; formation energies were 0.5 eV off for Schottky and Frenkel pairs, nearly all in halides, and a like calculation of neutral oxygen vacancies was 0.8 eV off."}}, "run_times": {"this_property": ["Our DFT code, r²SCAN single point, 2 runs (6 atoms): 9 s (64 k-points) and 15 s (240 k-points) on 4 vCPUs (AMD EPYC).", "Our DFT code, r²SCAN single point with band energies, 2 runs (6 atoms, 144 k-points): 9 s (bands at 4 k-points) and 29 s (bands at 162 k-points) on 4 vCPUs (AMD EPYC).", "Our DFT code, HSE06 single point with band energies (6 atoms, 135 k-points, bands at 1 k-point): 70 s on 16 vCPUs (AMD EPYC).", "Our DFT code, HSE06 single point (6 atoms, 135 k-points): 60 s on 16 vCPUs (AMD EPYC).", "Our DFT code, r²SCAN single point with band energies (6 atoms, 135 k-points, bands at 4 k-points): 11 s on 4 vCPUs (Intel Xeon 6975P-C).", "Our DFT code, r²SCAN DFPT permittivity and Born charges with their ground state (6 atoms, 48 k-points): 1.7 min on 4 vCPUs (AMD EPYC).", "Our DFT code, r²SCAN DFPT Γ-point phonons with their ground state (6 atoms, 48 k-points): 5.9 min on 4 vCPUs (AMD EPYC 9R45).", "pydefect, finite-size charge corrections, 13 runs: 2 to 4 s each on 4 vCPUs, summing to 31 s.", "Its runs, timed or not, include those on the perfect crystal, and any on an element, but not those behind its hull of competing phases."]}}